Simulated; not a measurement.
{"property": "capture of carriers at a defect's level", "host": "wurtzite GaN", "formula": "GaN", "space_group": "P6_3mc", "defect": "F on a site of N next to S on a site of N", "symbol": "F_N–S_N", "level": "(+2/+1)", "series": ["Capture at the levels of F_N–S_N in wurtzite GaN", "Capture at the (+2/+1) level of F_N in wurtzite GaN, alone and with a neighbouring defect", "Capture at the (+2/+1) level of S_N in wurtzite GaN, alone and with a neighbouring defect"], "method": "Every value is calculated by DFT, and not measured, in our plane-wave PAW DFT code. Each is under its method's name: the screened hybrid HSE06; DD-r²SCAN, which is r²SCAN with a share of 1/ε∞ = 0.184 of unscreened exact exchange; the middle-range hybrid HISS; or plain r²SCAN, whose gap is too narrow. The cell has 156 sites, on r²SCAN's lattice, with one mean-value k-point and smooth cutoffs centred on 510 eV (HSE06 and HISS) and 570 eV (DD-r²SCAN and r²SCAN). Each charge's start came from a search of many sites, shapes and spins in r²SCAN and HSE06, on an earlier build. HSE06 relaxed those starts. To find two states that a downhill path joins, one charge's structure is then given the other charge and relaxed. Each method relaxed both states at those spins, and followed each along the line through the minima, with closed shells kept unpolarised. Lower electronic states were searched for at both minima's structures, and not at the other points. The points take a looser SCF tolerance than the default, which moved a test's energy by under 0.2 meV. Where the carrier leaves its orbital on the defect, the difference of the two curves is extended as a straight line. Levels have Kumagai and Oba's correction (Phys. Rev. B 89, 195205), and count from that method's own band edges. The ions beyond the cell are added, as a second vibration that a point charge displaces, to the relaxation energies, Huang–Rhys factors, light, barriers and cross-sections. Cross-sections follow Alkauskas, Yan and Van de Walle (Phys. Rev. B 90, 075202), on each method's anharmonic curves. All take HSE06's electron–phonon coupling with the bands within 26 meV of the edge, uncorrected for the cell's charge, and a point charge's Sommerfeld factor at HSE06's harmonic mean mass. That analysis is by our own code. There is no spin–orbit coupling, dispersion term, vibrational entropy or narrowing of the gap by vibrations.", "lab_check": {"result": "This kind missed most of the marks that were set before it was compared with measurements. Only its levels passed. The figures are HSE06's, mostly for Si, Ge and GaN, and no gate oxide or silicon nitride was checked.", "levels": "Passed in HSE06 and DD-r²SCAN, and missed in the other two. 55 of 57 were found, and missed by 0.13 eV on average (10% of the gap), and by up to 0.67. DD-r²SCAN's missed by 0.13, HISS's by 0.18 and r²SCAN's by 0.28. Differences within a host missed by 0.14 eV, which is 90% of their mean size, though those over 0.2 eV had the right sign in 93% of pairs. The only three in oxides (Ga₂O₃ and ZnO) were all about 0.4 eV too shallow (34 to 71% of their depth). HSE06's gaps of GaN and AlN are 8% too narrow, and the other hybrids' 5 to 16% too wide. Oxides' gaps may be further off.", "relaxation_energies": "Missed. 20 were too large by 0.17 eV on average (53% of the measured mean), as an offset and not a factor, and the other hybrids' were larger still. In GaN about 0.07 eV of that comes from how the measured ones are defined. Changes within a host were good to 28%, and those over 0.1 eV had the right sign in 96% of pairs. Ten phonon energies were 37% too low, largely as they leave out the ions beyond the cell.", "light": "Missed. All 16 energies were too low, by 0.45 eV on average (17%; DD-r²SCAN's missed by 12% and HISS's by 11%) and by up to 1.3 in ZnO, though changes over 0.2 eV within a host all had the right sign. Ten widths in GaN were within 11% on average, but their order was unreliable.", "cross_sections": "Missed badly. 30 of 44 got a value. The 16 that release under three times their relaxation energy were off by a median factor of 10, and by up to 10⁵. The other 14 were off by a median factor of about 6,000, and by up to 10¹⁰ or more, nearly all too low, as were all 7 at attractive centres.", "barriers": "Missed. The cross-sections' own had a value for only 11, which missed by 0.02 eV on average, or as much as their size. Of the 16 classical barriers on the curves, 8 were under 0.1 eV, and the rest were 0.12 to 2.3 eV. So a high barrier or a small cross-section here doesn't show that the real capture is slow."}, "known_error": "A random sample, of 69 levels of 25 defects, was repeated in HSE06 in a cell about twice as large, at one k-point. In gaps over 2 eV the levels moved by 0.3% of the gap on average, the relaxation energies by 1.5% of their mean and the barriers by 5% of theirs. In narrower gaps those were 1.3%, 7% and 27%, the last mostly in a few cases. Cross-sections typically moved under twofold, but at worst by over 10⁵ (in Ge). By the later, fuller set of those repeats, about one in nine distances between the minima, and one in seven Huang–Rhys factors, moved by 10% or more. Searching 26 crossings in all coordinates changed their barriers by about 20% of their mean, and lowered 5 by over 0.1 eV. In a small cell, VASP's HSE06 repeated 172 sums of the two relaxation energies to 0.3% of their mean in the wider gaps, and to 0.5% in the narrower. In one more it ended in another electronic state, and was 55% higher. A barrier that rests on an extended curve is rough. Searching 61 defects again, with three times the random moves, found a lower state at 7 of their 183 stable charges (4%).", "definitions": "Q is the mass-weighted distance along the straight line from the higher charge's minimum (x = 0) to the lower's (x = 1). A charge's relaxation energy is its energy at the other's structure above its own minimum. Its phonon energy is from the cell's curvature along Q about that minimum, and its Huang–Rhys factor counts the phonons in its relaxation. A barrier on the curves is the least classical energy at which the two states meet, with the carrier at its band's edge. Tunnelling or a crossing off the line can make a real activation energy far lower, and a repulsive centre's field adds to it. Marcus's is (released − λ)²/4λ, for the mean relaxation energy λ, where the two are within twofold. A capture is inverted if it releases more than the final charge's relaxation energy. Light's energies are vertical ones, between the level and that band's edge. They're given where they lie in the gap and both charges keep the carrier on the defect, and don't show that it glows. A width is at half height, for a Gaussian. It takes one vibration along the line for all those in the cell, and so is narrower than they would give wherever soft and stiff ones both take part. A cross-section is for direct capture by many phonons alone, into one final structure, and is the coefficient over √(3kT/m), with the density-of-states mass. It leaves out capture through excited or hydrogen-like states, other vibrations, Auger capture and light, so a real one can be far larger. The carrier is taken to be in its band, though many oxides trap holes by themselves. A host's atom between the sites, with an empty site beside it, has sometimes just swung aside by about 1 Å, with its bonds whole. A small v is a vacancy.", "notes_with_values_in_HSE06_unless_they_name_another_method": ["Some of these results are doubtful; see the notes after them."], "band_gap_eV": {"HSE06": 3.21, "DD-r²SCAN": 3.69, "HISS": 4.06, "r²SCAN": 2.36}, "level_above_valence_band_eV": {"HSE06": 1.56, "DD-r²SCAN": 1.81, "HISS": 1.97, "r²SCAN": 1.03}, "distance_between_the_minima_u½Å": {"HSE06": 3.58, "DD-r²SCAN": 3.64, "HISS": 3.73, "r²SCAN": 3.56}, "longest_move_of_an_atom_Å": {"HSE06": 0.46, "DD-r²SCAN": 0.46, "HISS": 0.46, "r²SCAN": 0.47}, "part_of_each_relaxation_energy_from_ions_beyond_the_cell_eV": 0.14, "states": [{"charge": 2, "net_spin_μB": 1, "structure_in_HSE06": "One F lies 0.54 Å from a 4-fold site of N, with 4 Ga at 1.99 to 2.47 Å. One S lies on a 4-fold site of N, with 4 Ga at 2.26 to 2.29 Å. Those two atoms are 3.25 Å apart.", "relaxation_energy_eV": {"HSE06": 1.02, "DD-r²SCAN": 1.05, "HISS": 1.15, "r²SCAN": 0.93}, "phonon_energy_meV": {"HSE06": 22, "DD-r²SCAN": 22, "HISS": 22, "r²SCAN": 21}, "Huang_Rhys_factor": {"HSE06": 42.0, "DD-r²SCAN": 44.0, "HISS": 47.0, "r²SCAN": 39.0}}, {"charge": 1, "net_spin_μB": 0, "structure_in_HSE06": "One F lies 0.84 Å from a 4-fold site of N, with 3 Ga at 1.91 to 2.43 Å. One S lies on a 4-fold site of N, with 4 Ga at 2.26 to 2.38 Å. Those two atoms are 2.97 Å apart. Of the host's other atoms, these have drawn together: Ga–Ga from 3.18 to 2.51 Å.", "relaxation_energy_eV": {"HSE06": 1.09, "DD-r²SCAN": 1.14, "HISS": 1.25, "r²SCAN": 1.0}, "phonon_energy_meV": {"HSE06": 30, "DD-r²SCAN": 30, "HISS": 31, "r²SCAN": 29}, "Huang_Rhys_factor": {"HSE06": 33.0, "DD-r²SCAN": 35.0, "HISS": 38.0, "r²SCAN": 31.0}}], "electron_capture": {"reaction": "F_N–S_N(+2) + e⁻ → F_N–S_N(+1)", "centre": "attractive", "energy_released_eV": {"HSE06": 1.65, "DD-r²SCAN": 1.88, "HISS": 2.09, "r²SCAN": 1.34}, "barrier_rests_on_an_extended_curve_in": "DD-r²SCAN and HISS", "barrier_on_the_curves_eV": {"r²SCAN": 0.04}, "Marcus's_barrier_eV": {"HSE06": 0.08, "DD-r²SCAN": 0.14, "HISS": 0.16, "r²SCAN": 0.04}, "emitted_light_eV": {"HSE06": 0.56, "DD-r²SCAN": 0.74, "HISS": 0.83, "r²SCAN": 0.34}, "its_width_at_0_K_eV": {"HSE06": 0.41, "DD-r²SCAN": 0.42, "HISS": 0.44}, "absorbed_light_that_frees_the_carrier_eV": {"HSE06": 2.67, "DD-r²SCAN": 2.93, "HISS": 3.24, "r²SCAN": 2.27}, "doubts_on_the_cross_section": "A value over 2.1e-13 cm² passes what s-wave scattering allows at 300 K, so it only shows that the capture is very fast.", "direct_multiphonon_cross_section_at_300_K_cm²": {"HSE06": 2e-13, "DD-r²SCAN": 3.3e-14, "HISS": 2e-14, "r²SCAN": 1e-12}, "its_range_among_the_hybrids_in_decades": 1.0, "in_HSE06": {"coupling_eV_per_u½Å": 0.11, "coupling_taken_at": "F_N–S_N(+1)", "Sommerfeld_factor_at_300_K": 15.0, "coefficient_at_300_K_cm³_per_s": 5.2e-06, "cross_section_cm²": {"150 K": 1.6e-13, "450 K": 2.5e-13}, "its_activation_energy_near_300_K_eV": 0.01}}, "hole_capture": {"reaction": "F_N–S_N(+1) + h⁺ → F_N–S_N(+2)", "centre": "repulsive", "energy_released_eV": {"HSE06": 1.56, "DD-r²SCAN": 1.81, "HISS": 1.97, "r²SCAN": 1.03}, "barrier_rests_on_an_extended_curve_in": "r²SCAN", "barrier_on_the_curves_eV": {"r²SCAN": 0.0}, "Marcus's_barrier_eV": {"HSE06": 0.06, "DD-r²SCAN": 0.12, "HISS": 0.12, "r²SCAN": 0.0}, "emitted_light_eV": {"HSE06": 0.55, "DD-r²SCAN": 0.76, "HISS": 0.82, "r²SCAN": 0.09}, "its_width_at_0_K_eV": {"HSE06": 0.43, "DD-r²SCAN": 0.43, "HISS": 0.45}, "absorbed_light_that_frees_the_carrier_eV": {"HSE06": 2.65, "DD-r²SCAN": 2.95, "HISS": 3.23, "r²SCAN": 2.03}, "direct_multiphonon_cross_section_at_300_K_cm²": {"HSE06": 2.7e-18, "DD-r²SCAN": 2.9e-19, "HISS": 2.1e-19, "r²SCAN": 3.4e-17}, "its_range_among_the_hybrids_in_decades": 1.1, "in_HSE06": {"coupling_eV_per_u½Å": 0.013, "coupling_taken_at": "F_N–S_N(+2)", "Sommerfeld_factor_at_300_K": 0.0056, "coefficient_at_300_K_cm³_per_s": 2.7e-11, "cross_section_cm²": {"150 K": 3e-19, "450 K": 8.8e-18}, "its_activation_energy_near_300_K_eV": 0.08}}, "agreement_between_methods": {"the_level_lies": {"in the gap's lower half": "HSE06, DD-r²SCAN, HISS and r²SCAN"}, "the_lower_barrier_on_the_curves_is": {"neither, within 0.05 eV or both too high": "HSE06, DD-r²SCAN, HISS and r²SCAN"}, "the_electron's_capture_is": {"inverted": "HSE06, DD-r²SCAN, HISS and r²SCAN"}, "the_hole's_capture_is": {"inverted": "HSE06, DD-r²SCAN, HISS and r²SCAN"}, "range_of_λ_among_the_hybrids_as_percent_of_its_mean": 13}, "atoms_in_HSE06": {"orbital_that_takes_the_carrier": "By Löwdin's projections at x = 0.5 and one k-point, which can make like atoms differ, it has 30% on Ga5 (mostly p), 19% on Ga7 (mostly p), 6% on N5 (mostly p), 6% on N4 (mostly p), 6% on N3 (mostly p) and 6% on N2 (mostly p), and 6% on the half of the atoms that is furthest from the defect.", "bonds_and_near_distances_that_change_most_Å_from_+2_to_+1": ["Ga5–Ga7 2.943 → 2.511", "Ga2–F1 2.020 → 1.926", "Ga5–S1 2.295 → 2.385", "Ga7–N1 1.924 → 2.008", "Ga1–F1 1.993 → 1.913", "Ga5–N3 1.901 → 1.960"], "columns": "atom | place at x = 0, in Å from the defect's middle | move to x = 1, in Å | moments at x = 0 and 1, in μB | Bader charges likewise", "nearest_atoms": ["F1 | -1.00 -1.27 -0.16 | -0.05 0.41 -0.19 | 0.09 0.00 | -0.86 -0.86", "S1 | 1.00 1.27 0.16 | 0.01 -0.06 0.03 | 0.02 0.00 | -1.05 -1.05", "Ga1 | -2.40 -0.28 0.85 | -0.01 0.03 0.00 | 0.01 0.00 | 1.73 1.74", "Ga2 | -0.59 -1.32 -2.14 | -0.01 0.03 -0.03 | 0.01 0.00 | 1.74 1.75", "Ga3 | -0.79 2.46 0.89 | 0.02 -0.02 -0.01 | 0.00 0.00 | 1.64 1.63", "Ga4 | 1.03 1.42 -2.12 | 0.00 -0.01 0.04 | 0.00 0.00 | 1.65 1.64", "Ga5 | 1.13 -0.85 1.01 | -0.15 -0.18 -0.03 | 0.31 0.00 | 1.24 1.06", "Ga6 | 2.83 2.44 0.89 | -0.02 -0.02 0.00 | 0.00 0.00 | 1.63 1.63", "Ga7 | -0.49 -3.30 0.87 | 0.10 0.17 0.01 | 0.14 0.00 | 1.56 1.27", "N1 | -2.11 -4.05 0.16 | 0.06 0.05 0.02 | 0.00 0.00 | -1.67 -1.67", "N2 | 2.72 -1.41 0.14 | -0.01 -0.01 0.01 | 0.07 0.00 | -1.66 -1.67", "N3 | 1.06 -0.44 2.86 | -0.01 -0.01 -0.01 | 0.07 0.00 | -1.66 -1.68", "N4 | -0.56 -3.18 2.78 | 0.00 -0.04 0.06 | 0.05 0.00 | -1.67 -1.69", "N5 | 1.07 -4.12 0.14 | 0.03 -0.06 0.01 | 0.05 0.00 | -1.67 -1.68"]}, "curves_in_HSE06": {"columns": "x | Q in u½Å | the cell's energy in eV above its own minimum, of F_N–S_N(+2) | of F_N–S_N(+1). Brackets mark a point that the curve leaves out, as one charge's electrons are changing their state there or before it, and a dash one that wasn't obtained.", "points": ["-1.91 | -6.84 | 2.694 | –", "-1.49 | -5.33 | 1.472 | (3.229)", "-0.97 | -3.48 | 0.593 | (2.320)", "-0.42 | -1.52 | 0.118 | 1.569", "0.00 | 0.00 | 0.000 | 0.946", "0.25 | 0.89 | 0.047 | 0.589", "0.50 | 1.79 | 0.200 | 0.287", "0.75 | 2.68 | 0.472 | 0.078", "1.00 | 3.58 | 0.875 | 0.000", "1.34 | 4.80 | 1.662 | 0.174", "1.62 | 5.81 | (2.525) | 0.630", "1.90 | 6.80 | (3.486) | 1.435", "2.17 | 7.76 | – | 2.645"]}, "host_crystal": {"primitive_cell_Å": ["3.1839 0.0000 0.0000", "-1.5920 2.7574 0.0000", "0.0000 0.0000 5.1846"], "supercell_matrix": [[3, -1, 1], [-2, -3, 2], [1, -2, -2]], "nearest_image_Å": 12.6, "means_over_directions_in_r²SCAN": {"optical_permittivity": 5.43, "static_permittivity": 9.95, "mean_longitudinal_optical_phonon_meV": 91}, "masses_of_one_band_and_valley_in_HSE06": {"electron": {"density_of_states": 0.2, "harmonic_mean": 0.2}, "hole": {"density_of_states": 1.4, "harmonic_mean": 0.51}}}, "notes_on_the_results": {"notes_with_values_in_HSE06_unless_they_name_another_method": ["F_N–S_N(+2) is never the lowest charge (a negative U), by at least 0.28 eV: +3 and +1 are equal at 1.84 eV from the valence band's edge.", "In the search for starts this pair at +2 lay above its separated parts at every Fermi level, so there it isn't bound, and would last only while they can't move."]}, "run_times": ["HSE06 relaxation and search for lower electronic states in our DFT code, 3 runs (156 atoms): 28 to 32 s each on one H100.", "HSE06 in our DFT code: both charges' relaxations, the points of both curves, and the searches for lower electronic states (156 atoms): 171 s on one H100.", "HSE06 relaxation of the perfect supercell, and band edges in the primitive cell, in our DFT code (156 atoms): 16 s on one H200.", "HSE06 electron–phonon couplings with the band edges in our DFT code (156 atoms): 136 s on one H100.", "DD-r²SCAN in our DFT code: both charges' relaxations, the points of both curves, and the searches for lower electronic states (156 atoms): 222 s on one H100.", "DD-r²SCAN relaxation of the perfect supercell, and band edges in the primitive cell, in our DFT code (156 atoms): 23 s on one H200.", "HISS in our DFT code: both charges' relaxations, the points of both curves, and the searches for lower electronic states (156 atoms): 392 s on one H100.", "HISS relaxation of the perfect supercell, and band edges in the primitive cell, in our DFT code (156 atoms): 27 s on one H200.", "r²SCAN in our DFT code: both charges' relaxations, the points of both curves, and the searches for lower electronic states (156 atoms): 1,009 s on 32 vCPUs (AMD EPYC 9755).", "r²SCAN relaxation of the perfect supercell, and band edges in the primitive cell, in our DFT code (156 atoms): 24 s on 32 vCPUs (AMD EPYC)."]}